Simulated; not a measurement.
{"what": "the O 1s, C 1s and Si 2p XPS lines at a defect", "defect": "one of the stack's own C–C bonds", "passivant": "O", "place": "1.1 Å into the 4H-SiC from interface 1, the Si face, (0001), of 4H-SiC under SiO₂", "stack": "SiO₂ on the polar faces of 4H-SiC (model 4)", "series": ["XPS lines: the passivants of one bond (at C155–C169, one of the stack's own C–C bonds) in a stack of SiO₂ on the polar faces of 4H-SiC (model 4), by the passivant"], "model": "The clean cell has 280 atoms and is 11.1 × 11.1 Å in the plane. It repeats 15 Å of 4H-SiC and 11 Å of amorphous SiO₂, with no vacuum. In the plane the 4H-SiC has r²SCAN's lattice constant (a = 3.078 Å). The film is one small, fully bonded network of about 2.3 g/cm³, which stands in for the glass. Interface 1 has 11 Si–O bonds to the film, with one C adatom on a hollow between three Si (the H3 site) and one C atom on a Si site of the top plane. Interface 2 has six C–Si and three C–O bonds to the film. The cell is one of 48 networks that were annealed by switching bonds under a model of springs, with eight H atoms on chosen sorts of site. The learned potential PET-MAD relaxed the lowest, and r²SCAN chose among eight for a low energy, a clean gap, a small field in the channel and a usual density. The cell was aged until 47 anneals and pushes with PET-MAD proposed nothing that r²SCAN put 0.01 eV lower. r²SCAN then relaxed its atoms and its period. A real interface has many local structures, and this is only one.", "method": "XPS binding energies by ΔSCF in VASP 6.6.1, with plane waves to 420 eV and PAW potentials, in the screened hybrid HSE06, the meta-GGA r²SCAN and the GGA PBEsol, each self-consistent. A binding energy is the total energy with one core electron taken from one atom, less the ground state's, with the atoms held. The valence electrons relax about the hole. The hole is spherical and has no spin, and the other core electrons are frozen, so there are no multiplets, spin–orbit splittings, satellites or widths. The structures were relaxed beforehand in our DFT code's HSE06. The runs have the one k-point (¼, ¼, ¼). The electron leaves the cell, and the hole's periodic images are removed by this study's own solution of Komsa and Pasquarello's model, with the layers' calculated optical permittivities. That leaves a lone hole at its nearest interface, with the thick layer on each side going on for ever, and with any layer of under 8.5 Å between them as it is. No layer has free carriers. The defect has the lowest form that a search found near its site, from starts that were built by rule or proposed by learned potentials. It's named as it was built, and its bonds show what it became. Only a few of the added and near atoms have a hole. Most near ones were picked for a bond to an added atom or for the largest change of their potential in our DFT code, so they aren't typical. Each charge has the spin that a search for lower electronic states found in our DFT code, and keeps it with the hole. Of the charges that stayed at the defect, those given are up to three that HSE06 has lowest as the Fermi level crosses the gap of 4H-SiC, with the one at its top, and the neutral one of a bare O vacancy. None under −4 was tried, and those over +4 only for some impurities and added protons. The defect's own images are removed by that model too, with static permittivities, and its cell is lined up with the clean stack at the far atoms. The PAW files are C, H, O and Si_GW. VASP's warning from BRMIX comes once, as a charged cell's run starts from neutral atoms' densities, and is harmless there. Where mixing didn't settle, a run went on by direct minimisation, and any error from FEXCP is that first try's.", "known_errors": "Against measurements, this study's HSE06 values (r²SCAN's at metals) were off on average by 0.32 eV (28.4%) in 55 shifts of atoms at interfaces or defects (with the right sign in 50 of the 51 of 0.3 eV or more), 0.33 eV (12.1%) in 16 shifts between layers (with the right sign in 16 of the 16 of 0.3 eV or more) and 0.42 eV (42% of a typical shift of 1 eV) in 38 lines counted from another element's or from a metal's Fermi level. Our marks are 25% with nine right signs in ten for each of the first two groups, and 0.5 eV for the third. By those, the first misses. Without GeO₂'s values, whose miss led us to change Ge's PAW file, the first group was 0.29 eV (26.6%) off, and the first misses. 49 more measured values have no calculated one. A measured peak's assignment to a bonding is itself often inferred, and some were measured on another shell, as Ga's and Ge's 3d. Of the shifts in the first two groups, O's 12 were 0.50 eV (32.1%) off; Si's 36 were 0.20 eV (10.8%) off. As a test of the frozen core, HSE06's shifts between gas molecules were set against all-electron ΔSCF in PySCF: O 1s was, on average over 15 shifts, 0.02 eV (1%) off; C 1s was, on average over 6 shifts, 0.09 eV (2%) off, mostly too large; Si 2p was, on average over 5 shifts, 0.26 eV (12%) too large. In r²SCAN, a cell of twice the area moved six shifts in three clean stacks by up to 0.04 eV (4% of a shift of 1 eV), and a 4 × 4 mesh of k-points by up to 0.01. A shift between two layers includes this model's interface dipole. Its error can only be judged from the band offsets, which have the functional's own error too. In our DFT code's HSE06 its barrier for holes from 4H-SiC into amorphous SiO₂, at its (0001) face, is 0.30 eV (11%) under the median of 4 laboratories' measurements, which span 1.1 eV. Over this study's defects the size checks average 0.02, 0.03 and 0.07 eV at charges 0, ±1 and ±2 (about 9, 3 and 6% of the initial-state changes), though far-reaching forms have none. At ±3 and ±4, where few have one, the correction for the defect's images averages 0.4 eV (25%). No higher charge has one, so those are the least sure. ", "notes": ["With the defect in charge +2, the passivant has left the defect's own atoms, and bonds to Si140, Si172 and Si173; the named bond is still whole, and another has broken; C155 lies 2.2 Å from its own site in the clean stack; the stack's own bond C169–H183 has broken.", "With the defect in charge 0, the named bond is still whole, and another has broken; the stack's own bond C169–H183 has broken.", "No value is given where the hole pulls an empty level under the filled ones, and draws electrons into it, which sudden photoemission need not do. That is so in r²SCAN and PBEsol for C155 in charge +2 and C169 in charge +2.", "No value is given where it wasn't run, as r²SCAN's hole had drawn electrons into an empty level. That is so in HSE06 for C169 in charge +2."], "conventions": "A shift is positive where the binding energy is higher, and counts from a layer's mean line in the clean stack: O 1s from that of the amorphous SiO₂ and C 1s and Si 2p from that of the 4H-SiC. A mean line is that of the layer's regular inner atoms, with their mean initial state and the mean screening of up to three of them. A shift's initial-state part is that of the core's Kohn–Sham level in the ground state, and its final-state part is the rest, which comes from how the hole is screened. Each binding energy is calculated as a difference from the same line in a gas, and put on an absolute scale by the measured O 1s at 539.9 eV in H₂O (as given in Huang, J. Chem. Theory Comput., 20, 7990, 2024), C 1s at 290.91 eV in CH₄ (as given in Huang, J. Chem. Theory Comput., 20, 7990, 2024) and Si 2p at 107.3 eV in SiH₄ (as given in Ozaki, arXiv:1607.05544, 2016). A shift uses no measured value. The valence edge of 4H-SiC is its bulk's, at the layer's middle in the clean stack, in each functional's own bands, and a crystal's includes spin–orbit coupling. Its distance from this cell's last filled level is our DFT code's, with r²SCAN's for PBEsol. A measurement from the Fermi level is higher by that level's height over the edge. An IAO charge is an atom's charge in our DFT code's intrinsic atomic orbitals, in HSE06, without the hole. Atoms keep their numbers in the clean stack. A depth counts from the plane that divides two layers, which an interface's own atoms can lie on either side of. Interface 1 is the Si face, (0001), of 4H-SiC under SiO₂. Interface 2 is the C face, (000-1), of 4H-SiC under SiO₂. Added atoms follow the last. A change is an atom's binding energy with the defect, less its own in the clean stack. Places in Å count from the defect's centre, with z across the layers.", "mean_lines_of_the_clean_stack": [{"line": "Si 2p", "layer": "4H-SiC", "inner_atoms": 60, "of_which_a_hole_counts_in_the_mean": 1, "shift_eV": "the zero", "Si 2p binding energy from the valence edge of 4H-SiC, eV": {"HSE06": 99.23, "r²SCAN": 99.58, "PBEsol": 99.79}, "standard_deviation_of_their_initial_state_shifts_in_PBEsol_eV": 0.1, "slope_of_the_layer's_initial_state_shifts_along_z_in_PBEsol_eV_per_nm": -0.07, "part of the line that is screening by the other layers, in the continuum model, eV": 0.04}, {"line": "C 1s", "layer": "4H-SiC", "inner_atoms": 60, "of_which_a_hole_counts_in_the_mean": 1, "shift_eV": "the zero", "C 1s binding energy from the valence edge of 4H-SiC, eV": {"HSE06": 281.5, "r²SCAN": 281.8, "PBEsol": 282.25}, "standard_deviation_of_their_initial_state_shifts_in_PBEsol_eV": 0.08, "slope_of_the_layer's_initial_state_shifts_along_z_in_PBEsol_eV_per_nm": -0.07, "part of the line that is screening by the other layers, in the continuum model, eV": 0.04}, {"line": "Si 2p", "layer": "amorphous SiO₂", "inner_atoms": 14, "of_which_a_hole_counts_in_the_mean": 3, "shift_eV": {"HSE06": 2.81, "r²SCAN": 2.87, "PBEsol": 2.66}, "Si 2p binding energy from the valence edge of 4H-SiC, eV": {"HSE06": 102.04, "r²SCAN": 102.45, "PBEsol": 102.45}, "standard_deviation_of_their_initial_state_shifts_in_PBEsol_eV": 0.2, "slope_of_the_layer's_initial_state_shifts_along_z_in_PBEsol_eV_per_nm": 0.05, "part of the line that is screening by the other layers, in the continuum model, eV": -0.17}, {"line": "O 1s", "layer": "amorphous SiO₂", "inner_atoms": 28, "of_which_a_hole_counts_in_the_mean": 3, "shift_eV": "the zero", "O 1s binding energy from the valence edge of 4H-SiC, eV": {"HSE06": 530.92, "r²SCAN": 531.39, "PBEsol": 531.63}, "standard_deviation_of_their_initial_state_shifts_in_PBEsol_eV": 0.15, "slope_of_the_layer's_initial_state_shifts_along_z_in_PBEsol_eV_per_nm": 0.05, "part of the line that is screening by the other layers, in the continuum model, eV": -0.19}], "the_same_atoms_in_the_clean_stack": [{"atom": "C155", "place": "1.3 Å into the 4H-SiC from interface 1", "bonds_angstrom": {"C169": 1.641, "Si173": 1.91, "Si140": 1.923, "Si172": 1.94}, "iao_charge": -0.79, "C 1s shift, eV": {"HSE06": 0.75, "r²SCAN": 0.73, "PBEsol": 0.7}, "parts_of_PBEsol's_shift_eV": {"initial_state": 0.6, "final_state": 0.1}}, {"atom": "C169", "place": "0.9 Å into the 4H-SiC from interface 1", "bonds_angstrom": {"H183": 1.092, "C152": 1.638, "C153": 1.638, "C155": 1.641}, "iao_charge": -0.1, "C 1s shift, eV": {"HSE06": 2.77, "r²SCAN": 2.78, "PBEsol": 2.57}, "parts_of_PBEsol's_shift_eV": {"initial_state": 2.16, "final_state": 0.41}}, {"atom": "Si140", "place": "3.2 Å into the 4H-SiC from interface 1", "bonds_angstrom": {"C124": 1.873, "C127": 1.886, "C128": 1.896, "C155": 1.923}, "iao_charge": 1.03, "Si 2p shift, eV": {"HSE06": 0.0, "r²SCAN": -0.01, "PBEsol": 0.0}, "parts_of_PBEsol's_shift_eV": {"initial_state": -0.03, "final_state": 0.03}}], "with_the_defect": [{"charge": "+2", "net_spin_moment_mu_B": 0, "Fermi levels at which our DFT code's HSE06 has it lowest of the charges that stayed at the defect, in eV over the valence edge of 4H-SiC where that layer comes nearest, in a gap of 3.13 eV": [0.0, 0.8], "place": "0.9 Å into the 4H-SiC from interface 1", "new_bonds_angstrom": {"Si140–O281": 1.85, "C152–C155": 1.52, "C155–H183": 1.08, "Si172–O281": 1.85, "Si173–O281": 1.78}, "broken_bonds_angstrom": {"Si140–C155": 3.71, "C152–C169": 2.31, "C155–Si172": 3.25, "C155–Si173": 3.75, "C169–H183": 2.1}, "atoms_with_a_hole": [{"atom": "O281", "which": "added", "place": "1.5 Å into the 4H-SiC from interface 1", "bonds_angstrom": {"Si173": 1.779, "Si140": 1.846, "Si172": 1.85}, "bond_angles_degrees": [114, 118, 120], "iao_charge": -0.8, "O 1s shift, eV": {"HSE06": 1.61, "r²SCAN": 1.57, "PBEsol": 1.39}, "parts_of_PBEsol's_shift_eV": {"initial_state": 2.73, "final_state": -1.34}}, {"atom": "C155", "which": "1.1 Å from the defect's centre", "place": "0.3 Å into the 4H-SiC from interface 1", "bonds_angstrom": {"H183": 1.085, "C169": 1.275, "C152": 1.524}, "bond_angles_degrees": [111, 123, 125], "iao_charge": -0.21, "C 1s shift, eV": {"HSE06": 2.95}, "change_eV": {"HSE06": 2.2}}, {"atom": "C169", "which": "1.1 Å from the defect's centre", "place": "0.8 Å into the 4H-SiC from interface 1", "bonds_angstrom": {"C155": 1.275, "C153": 1.331}, "bond_angles_degrees": [165], "iao_charge": 0.21}, {"atom": "Si140", "which": "bonded to the added O", "place": "3.3 Å into the 4H-SiC from interface 1", "bonds_angstrom": {"C127": 1.841, "O281": 1.846, "C128": 1.849, "C124": 1.867}, "iao_charge": 1.21, "Si 2p shift, eV": {"HSE06": 1.98, "r²SCAN": 1.94, "PBEsol": 1.78}, "parts_of_PBEsol's_shift_eV": {"initial_state": 1.69, "final_state": 0.09}, "change_eV": {"HSE06": 1.99, "r²SCAN": 1.95, "PBEsol": 1.78}, "parts_of_PBEsol's_change_eV": {"initial_state": 1.73, "final_state": 0.05}}], "near_atoms_angstrom": {"C155": [-0.57, -0.78, 0.53], "C169": [-1.08, 0.29, 0.07], "H183": [-0.08, -0.88, 1.49], "O281": [1.65, 0.5, -0.6], "C152": [-0.87, -1.97, -0.38], "C153": [-1.87, 1.2, -0.49], "Si173": [1.71, 2.16, 0.04], "Si140": [1.34, 0.41, -2.42], "Si172": [2.66, -0.84, 0.18], "O233": [1.45, 2.12, 1.63], "Si138": [-1.71, 1.17, -2.46], "Si170": [-1.32, 2.94, 0.08], "Si177": [0.43, -3.19, 0.17], "O234": [2.63, -0.66, 1.78], "Si166": [-2.63, -2.36, 0.09], "Si167": [-3.56, 0.64, 0.19], "O264": [-2.8, -2.26, 1.73], "C127": [2.58, -0.83, -2.96], "C128": [1.71, 2.12, -3.02], "C161": [3.38, 2.65, -0.53], "C160": [4.32, -0.32, -0.41]}, "PBEsol's initial-state changes of the near atoms' lines, with no hole, eV": {"C155 1s": 1.57, "C169 1s": 1.02, "C152 1s": 0.92, "C153 1s": 1.35, "Si173 2p": 1.64, "Si140 2p": 1.73, "Si172 2p": 1.66, "O233 1s": 1.21, "Si138 2p": 1.32, "Si170 2p": 1.26, "Si177 2p": 0.73, "O234 1s": 1.18, "Si166 2p": 0.68, "Si167 2p": 0.89, "O264 1s": 0.82, "C127 1s": 0.87, "C128 1s": 0.88, "C161 1s": 0.62, "C160 1s": 0.7}}, {"charge": "0", "net_spin_moment_mu_B": 0, "Fermi levels at which our DFT code's HSE06 has it lowest of the charges that stayed at the defect, in eV over the valence edge of 4H-SiC where that layer comes nearest, in a gap of 3.13 eV": [0.81, 3.13], "place": "0.5 Å into the 4H-SiC from interface 1", "new_bonds_angstrom": {"C169–O281": 1.4, "H183–O281": 0.96}, "broken_bonds_angstrom": {"C169–H183": 1.95}, "atoms_with_a_hole": [{"atom": "O281", "which": "added", "place": "0.5 Å into the amorphous SiO₂ from interface 1", "bonds_angstrom": {"H183": 0.963, "C169": 1.395}, "bond_angles_degrees": [110], "iao_charge": -0.55, "O 1s shift, eV": {"HSE06": -0.37, "r²SCAN": -0.36, "PBEsol": -0.42}, "parts_of_PBEsol's_shift_eV": {"initial_state": 0.03, "final_state": -0.45}}, {"atom": "C155", "which": "1.3 Å from the defect's centre", "place": "1.3 Å into the 4H-SiC from interface 1", "bonds_angstrom": {"C169": 1.648, "Si173": 1.914, "Si140": 1.918, "Si172": 1.944}, "iao_charge": -0.81, "C 1s shift, eV": {"HSE06": 0.7, "r²SCAN": 0.66, "PBEsol": 0.63}, "parts_of_PBEsol's_shift_eV": {"initial_state": 0.55, "final_state": 0.08}, "change_eV": {"HSE06": -0.06, "r²SCAN": -0.06, "PBEsol": -0.07}, "parts_of_PBEsol's_change_eV": {"initial_state": -0.05, "final_state": -0.02}}, {"atom": "C169", "which": "bonded to the added O", "place": "0.9 Å into the 4H-SiC from interface 1", "bonds_angstrom": {"O281": 1.395, "C152": 1.634, "C155": 1.648, "C153": 1.666}, "iao_charge": 0.29, "C 1s shift, eV": {"HSE06": 4.27, "r²SCAN": 4.24, "PBEsol": 4.03}, "parts_of_PBEsol's_shift_eV": {"initial_state": 3.64, "final_state": 0.39}, "change_eV": {"HSE06": 1.5, "r²SCAN": 1.46, "PBEsol": 1.45}, "parts_of_PBEsol's_change_eV": {"initial_state": 1.49, "final_state": -0.04}}, {"atom": "Si140", "which": "2.9 Å from the defect's centre", "place": "3.2 Å into the 4H-SiC from interface 1", "bonds_angstrom": {"C124": 1.871, "C127": 1.884, "C128": 1.895, "C155": 1.918}, "iao_charge": 1.04, "Si 2p shift, eV": {"HSE06": 0.01, "r²SCAN": 0.0, "PBEsol": 0.01}, "parts_of_PBEsol's_shift_eV": {"initial_state": -0.03, "final_state": 0.04}, "change_eV": {"HSE06": 0.02, "r²SCAN": 0.01, "PBEsol": 0.01}, "parts_of_PBEsol's_change_eV": {"initial_state": 0.01, "final_state": 0.0}}], "near_atoms_angstrom": {"C169": [-0.5, -0.12, -0.31], "O281": [-0.51, -0.22, 1.08], "C155": [1.01, 0.34, -0.77], "H183": [-0.04, 0.53, 1.47], "C152": [-0.9, -1.63, -0.78], "C153": [-1.66, 0.99, -0.79], "Si172": [2.43, -0.81, -0.11], "Si173": [1.52, 2.11, -0.25], "O233": [1.32, 2.21, 1.39], "Si140": [1.17, 0.39, -2.68], "Si177": [0.31, -3.01, -0.14], "Si170": [-1.37, 2.79, -0.25], "O234": [2.63, -0.74, 1.52], "C154": [2.05, -2.55, -0.73], "Si137": [-0.94, -1.79, -2.69], "C124": [-0.51, -0.09, -3.35], "Si138": [-1.78, 1.12, -2.7], "Si166": [-2.63, -2.24, -0.25], "Si167": [-3.44, 0.61, -0.15], "O280": [1.23, 0.22, 3.47], "O225": [-3.47, 0.35, 1.49]}, "PBEsol's initial-state changes of the near atoms' lines, with no hole, eV": {"C169 1s": 1.49, "C155 1s": -0.05, "C152 1s": -0.07, "C153 1s": -0.05, "Si172 2p": 0.01, "Si173 2p": 0.09, "O233 1s": 0.2, "Si140 2p": 0.01, "Si177 2p": -0.01, "Si170 2p": 0.03, "O234 1s": -0.02, "C154 1s": 0.01, "Si137 2p": 0.0, "C124 1s": 0.0, "Si138 2p": 0.02, "Si166 2p": -0.02, "Si167 2p": -0.03, "O280 1s": 0.06, "O225 1s": -0.12}}], "agreement_of_the_functionals_on_the_changes": {"margin": 0.1, "all methods": {"on_each_atom's_sign": {"agree": 2, "disagree": 0, "too_close_to_tell": 2}, "on_each_pair's_order": {"agree": 5, "disagree": 0, "too_close_to_tell": 1}}, "r²SCAN against HSE06": {"on_each_atom's_sign": {"agree": 2, "disagree": 0, "too_close_to_tell": 2}, "on_each_pair's_order": {"agree": 5, "disagree": 0, "too_close_to_tell": 1}, "mean_difference": -0.0225, "mean_absolute_difference_as_percent_of_the_mean_size": 2.5, "mean_absolute_difference_in_changes_between_atoms_as_percent_of_their_mean_size": 2.0}, "PBEsol against HSE06": {"on_each_atom's_sign": {"agree": 2, "disagree": 0, "too_close_to_tell": 2}, "on_each_pair's_order": {"agree": 5, "disagree": 0, "too_close_to_tell": 1}, "mean_difference": -0.07, "mean_absolute_difference_as_percent_of_the_mean_size": 7.8, "mean_absolute_difference_in_changes_between_atoms_as_percent_of_their_mean_size": 8.4}}, "median minutes for one hole on 32 CPUs, with each functional starting from the last one's orbitals": {"PBEsol": 3.4, "r²SCAN": 4.2, "HSE06": 19.3}, "run_times": ["single points of the ground state in VASP, in PBEsol, then r²SCAN, then HSE06, 3 runs (280 to 281 atoms): 1,341 to 1,820 s each on 32 vCPUs (AMD EPYC, Intel Xeon).", "single points with a core hole in VASP, in PBEsol, then r²SCAN, then HSE06, 18 runs (280 to 281 atoms): 983 to 3,398 s each on 32 vCPUs (AMD EPYC, Intel Xeon).", "single points with a core hole in VASP, in PBEsol, then r²SCAN (281 atoms): 892 s on 32 vCPUs (AMD EPYC)."]}